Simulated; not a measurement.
{"material": "amorphous SiO₂/largely crystalline HfO₂ with an oxide layer of 75% Eu and 25% Ga", "family": "dipole layers between amorphous silica and largely crystalline hafnia", "design": {"dopant": "Ga", "codopant": "Eu", "share": 75}, "added_cations_1e14_per_cm2": {"Eu": 5.44, "Ga": 1.81}, "method": "Learned potentials made this structure. NEP89 quenched the two films, and PET-MAD relaxed them, and then, with every mass set to 25 u, melted the middle of the stack at 5000 K, held it at 3200 K for 4.5 ps, cooled it to 1400 K in 9 ps and then to 100 K, and relaxed it. r²SCAN in VASP at 420 eV (PAW, Γ point, dipole correction) then relaxed it for up to 12 steps, towards 0.12 eV/Å. Atoms tagged 0 stayed where the potentials put them, and those tagged 2 moved as one body. A threshold shift is the vacuum step of a blank, which is the same stack with a layer of HfO₂, less this stack's. The learned potential is poor for open 4f shells, so it melted Y in place of Eu, and only the DFT relaxation tells the two apart. There Eu is trivalent, with its 4f electrons held in the core, so their levels are left out of the gap. Our DFT code has no PAW file of Eu, Gd or Yb with 4f in the core, so VASP calculated these cells. The undoped ones are our DFT code's.", "check_against_measurements": "This method missed its check: for six elements, differences between mean shifts were 0.32 V off, where 0.25 was allowed and predicting no change gives 0.44. That supports a large change's direction, and not its size. The other quantities are unchecked. No measured shift was compared for Eu. No measured shift was compared for Ga.", "limits": "There is no silicon channel, gate metal or fixed charge, and the layer was put at the interface by hand. The potentials have no explicit long-range electrostatics. PET-MAD's energies favour large dipoles more than r²SCAN's do, so it probably exaggerates differences between layers. The slab's free faces can set its gap. The melt's height is fixed by an assumed volume for each oxide, which the added thickness mostly repeats.", "note": "This is one small glass. Its step scatters from glass to glass by 0.6 to 1.2 V, depending on the layer, so only the mean of many is a prediction. A state's shares are of its weight inside VASP's PAW spheres, and another division would give other shares.", "zero_of_the_shifts": "The blank only adds HfO₂ to HfO₂, which should shift nothing, yet its vacuum step lies 0.26 ± 0.05 V from that of the stack with no layer, for an unknown cause. So the zero of these shifts is unsure by about that much, and those from the blank were mostly more negative than the measured ones.", "threshold_shift_of_all_cells_V": {"mean": -0.338, "standard_error": 0.074, "cells": 128, "mean_from_the_stack_with_no_layer": -0.073}, "r2SCAN": {"vacuum_step_hafnia_less_silica_eV": -1.365, "slab_gap_eV": 3.986, "highest_filled_state_shares": {"O": 0.97, "Si": 0.01, "Hf": 0.0, "Eu": 0.02, "Ga": 0.0}, "lowest_empty_state_shares": {"O": 0.18, "Si": 0.0, "Hf": 0.76, "Eu": 0.02, "Ga": 0.04}, "threshold_shift_V": 0.075, "largest_force_left_eV_per_angstrom": 0.16, "dopants": {"Eu": {"effective_coordination_number": 4.93, "oxygen_bond_angstrom": 2.272, "share_of_its_oxygens_on_Si": 0.35, "share_of_its_oxygens_on_Hf": 0.57}, "Ga": {"effective_coordination_number": 3.91, "oxygen_bond_angstrom": 1.843, "share_of_its_oxygens_on_Si": 0.12, "share_of_its_oxygens_on_Hf": 0.88}}, "Si_O_Si_bridges": 44, "oxygens_on_one_Si": 8, "O_O_bonds": 0}, "structure_from_the_learned_potentials": {"cell_angstrom": [10.5, 10.5, 29.0], "elements": "O Si O Si O O O Si Si Si Si O O O O O O O Si O O O O O O O O Si Si O O O Si Si Si Si O O O O O Si O Si Si O O Si O O O Si Si Si O O Si O O O O O O O O O O Si Si O O Si O O O Hf Hf O O O O Hf Hf O O Hf O O O Hf Hf O Hf O O O O O O Hf Hf Hf O Hf Hf O O O O O O O O O Hf Hf Hf O O O O Hf Hf O O O Hf O O Hf O Hf Hf O Hf O O O O Hf O O O O O O O Eu O Eu O O Eu Eu Eu O O Ga Eu O O O O Ga", "tags": "00011100100010000111001100100010110000110000111000011111110011111011111012211122112222122111112111222211121111111112222122222211112121212212222211111111111111111111", "positions_angstrom": [[5.39, 8.342, 5.749], [2.246, 3.444, 5.833], [2.34, 6.485, 7.817], [3.657, 8.734, 10.938], [9.03, 5.348, 10.55], [7.084, 1.75, 12.362], [1.194, 2.421, 5.115], [0.856, 8.887, 6.331], [7.817, 4.398, 9.986], [4.861, 2.137, 6.447], [2.404, 6.354, 6.188], [0.125, 1.775, 7.44], [9.706, 9.517, 10.461], [1.341, 10.381, 5.894], [5.27, 7.155, 8.064], [6.27, 3.005, 6.459], [5.158, 4.375, 8.308], [4.135, 3.554, 10.582], [2.419, 0.21, 12.568], [2.011, 0.726, 16.478], [3.773, 2.955, 5.54], [7.704, 4.504, 8.343], [10.312, 1.586, 14.729], [4.197, 5.716, 11.88], [3.962, 6.274, 5.819], [1.108, 8.76, 7.929], [2.554, 8.178, 9.903], [6.443, 4.4, 7.312], [5.823, 9.786, 6.362], [7.312, 9.922, 5.774], [7.577, 0.265, 10.286], [1.628, 7.661, 5.593], [3.645, 6.603, 13.108], [5.12, 4.409, 11.662], [0.986, 2.712, 8.42], [5.941, 8.342, 8.92], [6.418, 5.698, 6.32], [5.719, 9.681, 7.991], [3.366, 10.305, 11.317], [0.995, 9.84, 12.414], [4.353, 1.982, 7.998], [0.433, 1.247, 5.937], [5.031, 0.62, 5.889], [8.786, 10.09, 6.326], [10.048, 10.404, 11.806], [5.125, 8.529, 10.303], [3.514, 8.082, 12.407], [1.553, 7.498, 8.83], [9.752, 8.802, 6.063], [9.444, 0.815, 5.474], [1.853, 4.984, 5.498], [1.099, 2.396, 11.238], [0.068, 5.018, 10.215], [9.311, 0.251, 14.68], [10.04, 9.47, 15.299], [2.109, 1.83, 12.397], [7.23, 1.752, 10.796], [6.014, 2.142, 9.81], [0.121, 3.906, 9.067], [8.699, 10.322, 7.942], [7.548, 8.327, 9.247], [7.947, 0.818, 15.408], [5.556, 3.856, 13.1], [0.679, 6.454, 9.764], [1.67, 2.074, 9.747], [2.088, 3.343, 7.432], [0.77, 4.046, 11.477], [8.415, 9.718, 9.436], [4.819, 3.013, 9.197], [6.465, 4.818, 10.773], [8.312, 2.903, 10.353], [5.295, 6.881, 6.462], [8.715, 4.143, 20.11], [7.705, 0.579, 23.881], [7.377, 9.329, 22.067], [10.07, 5.709, 19.637], [3.413, 10.004, 15.975], [0.854, 9.307, 18.337], [10.146, 0.584, 23.83], [4.848, 9.335, 21.871], [1.281, 3.799, 16.048], [2.458, 4.369, 17.785], [1.015, 4.079, 22.356], [2.454, 4.078, 23.883], [4.895, 7.584, 23.829], [8.851, 5.829, 23.456], [3.336, 0.643, 20.122], [7.705, 4.079, 23.885], [2.128, 2.329, 22.068], [4.598, 2.357, 19.819], [7.236, 7.783, 18.423], [3.196, 2.276, 18.163], [4.676, 5.932, 19.754], [0.536, 2.104, 18.078], [2.455, 0.578, 23.882], [5.01, 0.789, 16.103], [9.055, 10.353, 13.073], [8.461, 9.567, 18.504], [7.377, 2.33, 22.069], [3.6, 5.828, 23.457], [3.6, 9.327, 23.456], [6.265, 4.08, 22.358], [0.799, 7.519, 20.171], [7.339, 3.996, 18.537], [9.961, 9.1, 19.755], [2.127, 9.329, 22.068], [6.0, 3.999, 20.227], [8.975, 4.241, 14.191], [5.825, 2.454, 18.131], [3.524, 4.257, 19.607], [7.186, 7.221, 16.494], [0.77, 4.016, 20.125], [3.944, 4.034, 16.349], [1.1, 5.91, 18.164], [9.919, 2.506, 19.764], [1.014, 0.579, 22.357], [8.851, 2.33, 23.458], [10.146, 4.084, 23.826], [10.1, 2.336, 21.872], [6.024, 7.708, 20.208], [7.706, 7.579, 23.882], [1.015, 7.579, 22.354], [8.85, 9.329, 23.457], [2.455, 7.578, 23.88], [10.099, 9.338, 21.871], [10.098, 5.838, 21.871], [4.706, 9.473, 19.746], [2.431, 8.21, 16.185], [5.911, 0.638, 20.186], [2.171, 7.684, 18.272], [2.127, 5.828, 22.068], [1.926, 0.602, 18.653], [6.264, 7.579, 22.356], [0.42, 0.593, 20.182], [6.264, 0.578, 22.356], [8.36, 2.168, 18.512], [7.378, 5.828, 22.07], [10.146, 7.584, 23.827], [3.373, 9.644, 18.085], [3.6, 2.328, 23.458], [4.85, 2.335, 21.874], [4.895, 4.083, 23.829], [4.896, 0.581, 23.828], [4.848, 5.838, 21.873], [3.612, 6.129, 17.782], [10.284, 1.466, 11.41], [2.913, 10.272, 14.042], [7.15, 0.576, 17.498], [6.916, 4.195, 16.275], [5.291, 5.824, 16.2], [10.443, 6.426, 14.975], [2.098, 6.242, 13.49], [7.264, 2.911, 14.111], [1.038, 8.139, 14.48], [8.63, 5.705, 15.858], [5.904, 9.266, 18.097], [8.812, 7.362, 19.69], [0.717, 2.067, 16.208], [0.628, 4.624, 14.034], [8.938, 5.246, 17.941], [6.19, 5.84, 18.438], [4.574, 6.691, 14.406], [3.505, 7.673, 19.804], [4.54, 2.402, 16.774]]}, "structure_after_r2SCAN": {"cell_angstrom": [10.5, 10.5, 29.0], "elements": "O Si O Si O O O Si Si Si Si O O O O O O O Si O O O O O O O O Si Si O O O Si Si Si Si O O O O O Si O Si Si O O Si O O O Si Si Si O O Si O O O O O O O O O O Si Si O O Si O O O Hf Hf O O O O Hf Hf O O Hf O O O Hf Hf O Hf O O O O O O Hf Hf Hf O Hf Hf O O O O O O O O O Hf Hf Hf O O O O Hf Hf O O O Hf O O Hf O Hf Hf O Hf O O O O Hf O O O O O O O Eu O Eu O O Eu Eu Eu O O Ga Eu O O O O Ga", "tags": "00011100100010000111001100100010110000110000111000011111110011111011111012211122112222122111112111222211121111111112222122222211112121212212222211111111111111111111", "positions_angstrom": [[5.39, 8.342, 5.749], [2.246, 3.444, 5.833], [2.34, 6.485, 7.817], [3.645, 8.795, 10.868], [9.029, 5.372, 10.516], [6.906, 1.763, 12.273], [1.194, 2.421, 5.115], [0.856, 8.887, 6.331], [7.825, 4.393, 9.983], [4.861, 2.137, 6.447], [2.404, 6.354, 6.188], [0.125, 1.775, 7.44], [9.744, 9.48, 10.366], [1.341, 10.381, 5.894], [5.27, 7.155, 8.064], [6.27, 3.005, 6.459], [5.158, 4.375, 8.308], [4.168, 3.492, 10.576], [2.422, 0.263, 12.472], [1.872, 0.775, 16.259], [3.773, 2.955, 5.54], [7.704, 4.504, 8.343], [10.161, 1.619, 14.488], [4.207, 5.806, 11.661], [3.962, 6.274, 5.819], [1.108, 8.76, 7.929], [2.584, 8.231, 9.815], [6.443, 4.4, 7.312], [5.823, 9.786, 6.362], [7.312, 9.922, 5.774], [7.631, 0.263, 10.284], [1.628, 7.661, 5.593], [3.617, 6.626, 12.921], [5.091, 4.449, 11.61], [0.986, 2.712, 8.42], [5.941, 8.342, 8.92], [6.418, 5.698, 6.32], [5.719, 9.681, 7.991], [3.39, 10.373, 11.233], [0.996, 9.905, 12.28], [4.353, 1.982, 7.998], [0.433, 1.247, 5.937], [5.031, 0.62, 5.889], [8.786, 10.09, 6.326], [10.037, 10.419, 11.68], [5.137, 8.546, 10.309], [3.31, 8.113, 12.292], [1.553, 7.498, 8.83], [9.752, 8.802, 6.063], [9.444, 0.815, 5.474], [1.853, 4.984, 5.498], [1.089, 2.415, 11.19], [0.064, 5.033, 10.194], [9.214, 0.241, 14.494], [9.987, 9.49, 15.111], [2.089, 1.876, 12.362], [7.23, 1.753, 10.74], [6.102, 2.155, 9.665], [0.121, 3.906, 9.067], [8.699, 10.322, 7.942], [7.545, 8.312, 9.238], [7.843, 0.78, 15.221], [5.411, 3.968, 13.101], [0.698, 6.469, 9.787], [1.707, 2.085, 9.725], [2.088, 3.343, 7.432], [0.758, 4.054, 11.433], [8.419, 9.696, 9.41], [4.841, 3.002, 9.175], [6.479, 4.798, 10.775], [8.338, 2.911, 10.372], [5.295, 6.881, 6.462], [8.491, 4.257, 19.869], [7.433, 0.68, 23.605], [7.105, 9.43, 21.792], [9.828, 5.807, 19.373], [3.324, 10.057, 15.858], [0.615, 9.386, 18.09], [9.874, 0.685, 23.554], [4.577, 9.436, 21.596], [1.029, 3.843, 15.958], [2.203, 4.49, 17.615], [0.743, 4.18, 22.081], [2.182, 4.179, 23.607], [4.624, 7.685, 23.554], [8.579, 5.93, 23.181], [3.096, 0.755, 19.882], [7.433, 4.18, 23.609], [1.856, 2.43, 21.793], [4.327, 2.477, 19.57], [6.988, 7.892, 18.202], [2.893, 2.395, 17.955], [4.442, 6.039, 19.505], [0.212, 2.046, 17.829], [2.183, 0.679, 23.607], [4.83, 0.926, 15.907], [8.986, 10.328, 12.889], [8.179, 9.666, 18.34], [7.105, 2.431, 21.794], [3.328, 5.929, 23.182], [3.329, 9.428, 23.181], [5.993, 4.182, 22.082], [0.55, 7.618, 19.929], [7.112, 4.112, 18.304], [9.725, 9.191, 19.5], [1.855, 9.43, 21.792], [5.752, 4.106, 19.984], [8.83, 4.302, 14.006], [5.532, 2.621, 17.903], [3.293, 4.36, 19.396], [6.986, 7.365, 16.293], [0.541, 4.092, 19.798], [3.644, 4.143, 16.124], [0.864, 6.039, 17.916], [9.665, 2.598, 19.506], [0.742, 0.68, 22.081], [8.579, 2.431, 23.182], [9.874, 4.185, 23.551], [9.828, 2.437, 21.597], [5.775, 7.817, 19.962], [7.434, 7.68, 23.606], [0.743, 7.68, 22.079], [8.578, 9.43, 23.181], [2.183, 7.679, 23.605], [9.827, 9.439, 21.595], [9.827, 5.939, 21.596], [4.452, 9.576, 19.508], [2.348, 8.259, 15.994], [5.67, 0.731, 19.904], [1.95, 7.781, 18.05], [1.855, 5.929, 21.792], [1.675, 0.674, 18.43], [5.993, 7.68, 22.081], [0.189, 0.678, 19.951], [5.992, 0.68, 22.08], [8.086, 2.295, 18.307], [7.106, 5.929, 21.795], [9.874, 7.685, 23.552], [3.112, 9.735, 17.91], [3.328, 2.429, 23.183], [4.578, 2.436, 21.598], [4.623, 4.184, 23.554], [4.624, 0.682, 23.553], [4.577, 5.939, 21.597], [3.382, 6.217, 17.603], [10.275, 1.481, 11.3], [2.895, 10.282, 13.924], [6.881, 0.678, 17.295], [6.744, 4.269, 16.119], [5.088, 5.89, 15.977], [10.357, 6.49, 14.667], [2.14, 6.133, 13.375], [7.157, 2.917, 14.072], [1.045, 8.192, 14.181], [8.489, 5.878, 15.595], [5.593, 9.316, 17.819], [8.592, 7.447, 19.4], [0.538, 2.078, 15.999], [0.542, 4.588, 13.876], [8.742, 5.319, 17.7], [5.983, 5.952, 18.228], [4.623, 6.85, 14.132], [3.265, 7.774, 19.582], [4.234, 2.514, 16.549]]}, "run_times": ["melt and quench of 2 cells with the learned potential PET-MAD, 64 runs (164 atoms): 2,820 to 4,438 s each on 4 vCPUs (AMD EPYC, Intel Xeon).", "r²SCAN relaxation in VASP, 128 runs (164 atoms): 998 to 4,667 s each on 16 vCPUs (AMD EPYC, Intel Xeon).", "HSE06 single point in VASP, 4 runs (164 atoms): 1,735 to 1,908 s each on 16 vCPUs (AMD EPYC, Intel Xeon)."]}